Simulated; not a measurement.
{"molecule": "W(OH)", "what": "The cross section and rate for the ionisation of hydroxotungsten by electrons, with its polarisability, in the gas", "formula": "HOW", "ligands": {"OH": "hydroxo"}, "about": "Each species is calculated as one molecule in vacuum, in its lowest form found. Molecules are chosen to fill series, and some have never been made.", "series": ["The ions of M(OH), in the gas", "The ions of WX, in the gas", "The ions of WOₙ(OH), in the gas", "The ions of WFₙ(OH), in the gas", "The ions of WClₙ(OH), in the gas", "The ions of W(OH)ₙ, in the gas"], "method": {"structure": "The lowest form found of the neutral, a quartet, from starts that the learned potential OrbMol-v2 proposed. It was relaxed in ωB97X-D3(BJ), in PySCF.", "cross_section": "The binary-encounter-Bethe (BEB) model of Kim and Rudd (Phys. Rev. A 50, 3954), a formula with no fitted constant, on the binding and kinetic energies of Hartree–Fock orbitals from PySCF 2.15.1. Those are in def2-TZVP. The level with the largest share (85%) of the orbital that ωB97X-D3(BJ)'s ion lacks is moved to ωB97M-V's vertical ionisation energy, as is any that lies above that, and the others keep Hartree–Fock's energies, which are often too deep. The rates depend strongly on those levels, so they're rougher than the peak. It's the total over all the ions that a collision gives, but leaves out excitation followed by autoionisation. Orbitals of like energies are listed together. Atoms beyond Ne have that basis uncontracted, and SBKJC core potentials, after Huo and Kim (Chem. Phys. Lett. 319, 576). Ionisation from those cores is left out.", "on_G₀W₀'s_levels": "The same sum, on ωB97X-D3(BJ)'s orbitals in that basis, with their binding energies from PySCF's G₀W₀ (density-fitted, by analytic continuation), and with no level moved. Each estimates a band of the photoelectron spectrum, without spin–orbit coupling, though beyond about 20 eV a real band often breaks up into satellites. Levels that DFT puts deeper than 40 eV only keep DFT's energies, and are marked so. A level's make-up is Löwdin's, in the free atoms' orbitals. Each spin has levels of its own, which only roughly stand for the ion's multiplets.", "dipole_and_polarisability": "ωB97M-V without its VV10 term, in PySCF, with all electrons in x2c-TZVPPall and diffuse functions. The polarisability is the electronic part alone, from the dipole in small static fields."}, "checks_against_measurements": ["On 1 measured peak cross section of a transition metal's compound, BEB on Hartree–Fock's levels is off by 0.30 Å² (2.0%), but that is too few to judge. BEB on G₀W₀'s levels is off by 9.7%.", "The rates, and the cross sections away from the peak, aren't checked.", "On 23 measured first photoelectron bands of transition metals' compounds (mostly closed shells), G₀W₀ is off by a mean of 0.25 eV (2.6%) and at most 0.7 eV, which passes the limit of 5% that was set beforehand. Their deeper levels aren't checked.", "On 16 measured polarisabilities (of hydrides, halides, three metallocenes and OsO4), ωB97M-V is off by a mean of 0.31 Å³ (3.6%), which passes the limit of 6% that was set beforehand, as do its trends. It had no case like this one, so this counts as unchecked."], "doubts": ["Some of these results are doubtful; see the notes after them."], "vertical_ionisation_energy_eV": {"ωB97M-V": 7.56, "PBE0-D3(BJ)": 7.21, "r²SCAN-D4": 7.08, "B2GP-PLYP-D3(BJ)": 7.4, "CCSD(T)": 7.47}, "Hartree–Fock_orbitals_[binding_eV,kinetic_eV,electrons]": [[6.2, 9.7, 1, "moved to the ionisation energy"], [9.1, 23.4, 1], [10.1, 51.1, 1], [10.7, 45.4, 2], [14.2, 53.4, 1], [14.8, 57.7, 1], [15.4, 59.7, 2], [19.0, 53.3, 2], [36.0, 75.1, 2], [49.9, 51.3, 1], [50.9, 51.1, 1], [52.4, 49.8, 1], [56.4, 49.2, 3], [92.2, 37.1, 1], [95.7, 36.1, 1], [560.0, 794.4, 2]], "BEB_cross_section_Å²": {"8 eV": 0.104, "10 eV": 0.668, "12 eV": 1.48, "15 eV": 2.59, "20 eV": 4.17, "30 eV": 6.05, "50 eV": 7.21, "70 eV": 7.35, "100 eV": 7.04, "200 eV": 5.57, "500 eV": 3.3, "1000 eV": 2.02}, "its_peak": {"eV": 66, "Å²": 7.36}, "BEB_rate_coefficient_for_Maxwellian_electrons_m³_per_s": {"kT = 2 eV": {"value": 7.7e-16, "with_the_methods'_highest_and_lowest_ionisation_energies": [7.7e-16, 1e-15]}, "kT = 3 eV": {"value": 4e-15, "with_the_methods'_highest_and_lowest_ionisation_energies": [4e-15, 4.8e-15]}, "kT = 5 eV": {"value": 1.8e-14, "with_the_methods'_highest_and_lowest_ionisation_energies": [1.8e-14, 2e-14]}, "kT = 10 eV": {"value": 6.9e-14, "with_the_methods'_highest_and_lowest_ionisation_energies": [6.9e-14, 7.3e-14]}}, "on_G₀W₀'s_levels": {"G₀W₀_levels_[binding_eV,kinetic_eV,electrons,make-up]": [[6.8, 14.6, 1, "84% W 6s"], [8.3, 27.1, 1, "55% W 6s, 37% W 5d"], [8.4, 43.1, 3, "89% W 5d"], [13.1, 56.8, 2, "86% O 2p"], [13.6, 61.2, 1, "85% O 2p"], [13.8, 60.0, 1, "80% O 2p"], [17.6, 55.4, 2, "70% O 2p"], [31.0, 75.9, 2, "74% O 2s"], [47.0, 50.8, 2, "100% W 5p", "DFT's"], [48.5, 49.9, 1, "97% W 5p", "DFT's"], [49.7, 49.8, 3, "99% W 5p", "DFT's"], [84.4, 37.3, 2, "99% W 5s", "DFT's"], [523.9, 793.9, 2, "100% O 1s", "DFT's"]], "BEB_cross_section_Å²": {"8 eV": 0.321, "10 eV": 1.42, "12 eV": 2.52, "15 eV": 3.96, "20 eV": 5.84, "30 eV": 7.9, "50 eV": 9.09, "70 eV": 9.14, "100 eV": 8.64, "200 eV": 6.71, "500 eV": 3.92, "1000 eV": 2.37}, "its_peak": {"eV": 61, "Å²": 9.19}, "BEB_rate_coefficient_for_Maxwellian_electrons_m³_per_s": {"kT = 2 eV": 1.4e-15, "kT = 3 eV": 6.8e-15, "kT = 5 eV": 2.7e-14, "kT = 10 eV": 9.4e-14}, "agreement": "Its first level, at 6.80 eV, is 7% below ωB97M-V's vertical ionisation energy without its spin–orbit shift. Its peak is 25% above that on Hartree–Fock's levels, and its rate at kT = 3 eV is 68% above theirs."}, "in_ωB97M-V": {"dipole_moment_D": 1.02, "mean_polarisability_Å³": 11.0}, "atoms_in_ωB97X-D3(BJ)_Å": "W 0.000 0.000 0.000; O 0.652 -0.273 1.701; H 1.281 -0.995 1.842", "notes_on_the_results": {"doubts": ["The methods disagree on the spin of W(OH): the sextet is lower in PBE0-D3(BJ) and r²SCAN-D4, by up to 0.45 eV. The relaxed W(OH) is taken as the quartet in every method."]}, "run_times": ["ωB97X-D3(BJ) relaxations of a neutral species, with its vibrations, and its single points in four functionals and with spin–orbit coupling, and its ions at that structure, its Hartree–Fock orbitals and its dipole in small fields, in PySCF (3 atoms): 410 s on 4 vCPUs (AMD EPYC).", "ωB97X-D3(BJ) single points of a neutral and its cation, with the neutral's Hartree–Fock orbitals and G0W0 levels, in PySCF (3 atoms): 14 s on 4 vCPUs (Intel Xeon)."]}